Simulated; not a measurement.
{"reaction": "[Cu(C₂O₄)₂(H₂O)]²⁻ + e⁻ ⇌ [Cu(C₂O₄)₂]³⁻ + H₂O", "what": "Reduction of Cu(II) with 2 × oxalate, at a net charge of −2, to Cu(I), with no proton", "ligand": {"name": "oxalate", "as_a_neutral_molecule": "C₂H₂O₄", "SMILES_without_its_movable_protons,_and_with_its_donors_numbered": "[O-:1]C(=[O:2])C([O-:3])=[O:4]"}, "about": "An equilibrium in water at 25 °C and infinite dilution, of the sort that decides what wet etches, cleans and polishes dissolve and keep in solution. A complex here has one central atom, and is given in its lowest form found, with whatever number of bound waters that has. Ions and ligands are crossed to fill series, so many of these species would really precipitate, polymerise or react further, or form too slowly to be seen, and none of that is considered.", "series": ["Reduction of M(II) with 2 × oxalate, at a net charge of −2, to M(I), with no proton", "Reduction of Cu(II) with 2 × L, at a net charge of −2, to Cu(I), with no proton", "Reduction of Cu(II) with n × oxalate, at a net charge of +2 − 2n, to Cu(I), with no proton", "Reduction of Cu(II) with 2 × oxalate, at a net charge of q, to Cu(I), with no proton"], "method": {"solvent": "There are two models of the water, both inside a continuum. The fuller one gives each solute 12 explicit outer waters, beyond any that are bound to its centre. The other has no outer waters. The continuum has no hydrogen bonds, and hydrates small or highly charged ions too weakly, so without outer waters a reaction that neutralises charge is often too favourable by many powers of ten.", "structures": "The learned potential OrbMol-v2, with a cheap continuum and corrections from DFT, searched the number of bound waters, the donors, the protons' places, the shape and the conformation. The lowest forms were then relaxed in B3LYP-D4 by PySCF, in C-PCM water with SMD's radii, with def2-SVP on H to F, def2-TZVP on heavier atoms (less the main groups' f functions), and diffuse functions on N, chalcogens and halogens. They were ranked by their free energy in ωB97M-V, the main method, less 8 kJ/mol for each bound water, which is our estimate of its gain from outer waters. The lowest was given outer waters, as were any close second and any likely form with one or two more bound waters, which may last only among outer ones. The lowest of those was then taken, by that method and the potential's vibrations, or by DFT's own where those were in doubt. It's used in every method. The model with no outer waters uses the form from which that cluster was begun, which needn't be its own lowest. Except under its clusters, a species is described below as it is with no outer waters.", "outer_waters": "The learned potential searched about 250 arrangements of the outer waters on that form, and B3LYP-D4 relaxed the whole of the likeliest cluster in which the solute keeps its protons and ligands. Its vibrations are from one-sided differences of DFT's forces, less the potential's estimate of their anharmonic error. A solute X has the chemical potential of X(H₂O)₁₂, less that of (H₂O)₁₂ at a twelfth of the liquid's concentration. One minimum so stands for the liquid's many arrangements. Bound waters may come off as it relaxes, which leaves more than 12 outer ones, and those further ones are subtracted at water's own chemical potential. The solute's conformation isn't searched again among the waters, so it may keep an inner hydrogen bond that they would really open. A free ligand, or an ion with only water's ligands, usually has the mean of two or three independent searches. Any CCSD(T) value with outer waters is ωB97M-V's, plus what CCSD(T) changes in the reaction without them, in which each proton is for this counted as H₃O⁺ less H₂O. There is none if a species has another form among the waters.", "free_energies": "All methods share the terms for nuclear motion: a rigid rotor with B3LYP-D4's unscaled harmonic vibrations, from differences of its forces, with Grimme's free-rotor entropy for modes under about 100 cm⁻¹. Small imaginary wavenumbers, which waters' nearly free turns often give, count as real. The terms include the spin's multiplicity and the symmetry number, which for a complex and its clusters is that of its donors on the nearest ideal polyhedron, halved if it's chiral and its ligand isn't. A linear complex has the whole molecule's, if that is larger. Other forms, conformers and orbital degeneracy aren't counted. Solutes are at 1 mol/L, and water is the pure liquid.", "stand_ins": "So it searched again, with a closed-shell element standing in for the centre, for the forms and outer waters of [Cu(C₂O₄)₂(H₂O)]²⁻. DFT relaxed both results with the real element, and the second was taken if it was clearly lower or a new form.", "energies": "Final energies are single points by PySCF, in the def2-TZVPD basis with density fitting, in SMD's continuum of water at 25 °C, with SMD18's radii for Br and I and at least 2 Å for each metal. Elements past Kr have def2's scalar-relativistic core potentials, and there is no other relativity, no spin–orbit coupling and no counterpoise correction. The second continuum is C-PCM, with 1.2 times the van der Waals radii (1.32 Å for H, and at least 2.4 Å for metals) and no surface tensions. The values in a vacuum are on the same structures. There most ions with two or more negative charges don't bind their last electrons, which only the basis holds in. Open shells are unrestricted. Several fillings of the centre's open shell were tried where its levels lie close.", "water": "With outer waters, a water molecule's chemical potential is the step from (H₂O)₁₂ to (H₂O)₁₃, by the means of about 16 searches of each. Without them, it's that of one molecule in the continuum, at 55.34 mol/L.", "protons": "With outer waters, the proton's chemical potential is calculated, as the step from (H₂O)₁₂ to H⁺(H₂O)₁₂. Without them it isn't calculated: its hydration free energy is −1112.5 kJ/mol, which Tissandier and colleagues derived from measurements (as given by Kelly, Cramer and Truhlar, J. Phys. Chem. B 111, 408).", "electrons": "The electron is at the standard hydrogen electrode, with H₂ gas at 1 bar calculated in the same method.", "properties": "Charges, spins and Wiberg's bond orders are of ωB97M-V's orbitals in SMD, in intrinsic atomic orbitals that are built on the free atoms' Hartree–Fock orbitals. The frontier levels are that calculation's too, where the lowest empty one is often a diffuse state, and the dipole is about the centre of mass.", "tests": "Of 464 species that were searched again with twice the starts, 13 came out over 14 kJ/mol lower with outer waters, which is 2.5 powers of ten in a constant, and 13 as much higher. The largest fall was 25 kJ/mol. Of 925 searches of outer waters on ions that had several, 1 ended over 25 kJ/mol above their middle one, or the lower of two. Such a stray is left out, but wouldn't be noticed in a complex with a ligand, which nearly always has only one. In 189 reactions with no outer waters, ωB97M-V/def2-QZVPPD was 2.9 kJ/mol from the main method on average (4.2% of their free energies' mean size). In 189 reactions with no outer waters, ωB97M-V by Psi4 was 0.9 kJ/mol from the main method on average (1.3% of their free energies' mean size).", "runs": "The runs below include those on rival forms, whose warnings needn't apply to the forms that are used."}, "results": [{"model": "with 12 outer waters", "equation": "[Cu(C₂O₄)₂(H₂O)]²⁻ + e⁻ ⇌ [Cu(C₂O₄)₂]³⁻ + H₂O", "known_error": "Against 76 potentials that were measured, or follow from measured constants, ωB97M-V's values with 12 outer waters were 0.20 V off on average (34% of their mean size), with a mean error of +0.12. The other methods' average misses were: PBE0-D3(BJ) 0.19, r²SCAN-D4 0.31, CCSD(T) 0.08 (on 12). Between like-charged cases that differ only in the ion or the ligand, the 104 changes were off by 35% of their measured mean size, and 96% of the 83 of 0.2 V or more had the right sign. Within one oxidation state, the 46 changes were off by 14% of their measured mean size, and 100% of the 35 of 0.2 V or more had the right sign. The check of ωB97M-V, whose marks were 0.3 V, 50% and 85%, was passed. For the 12 with this ion, the mean error was −0.09, with a standard deviation of 0.09. Too few have this case's charges or this ligand to give an error for those.", "scatter": "Independent searches of one solute's outer waters scatter by about 6 kJ/mol, which here is a standard deviation of about 0.08 in the value.", "standard potential against the hydrogen electrode, in V": {"ωB97M-V": -0.43, "PBE0-D3(BJ)": -0.41, "r²SCAN-D4": -0.69}, "agreement": "The 3 methods agree in sign, and span 0.28, or 65% of ωB97M-V's value. They share the structures and the model of the water, whose errors aren't in that spread."}, {"model": "with no outer waters", "equation": "[Cu(C₂O₄)₂(H₂O)]²⁻ + e⁻ ⇌ [Cu(C₂O₄)₂]³⁻ + H₂O", "known_error": "Against 76 potentials that were measured, or follow from measured constants, ωB97M-V's values with no outer waters were 0.47 V off on average (83% of their mean size), with a mean error of +0.43. The other methods' average misses were: PBE0-D3(BJ) 0.36, r²SCAN-D4 0.27, LC-ωPBE-D3(BJ) 0.44, CCSD(T) 0.29 (on 12). Between like-charged cases that differ only in the ion or the ligand, the 104 changes were off by 29% of their measured mean size, and 99% of the 83 of 0.2 V or more had the right sign. Within one oxidation state, the 46 changes were off by 18% of their measured mean size, and 100% of the 35 of 0.2 V or more had the right sign. The check of ωB97M-V, whose marks were 0.3 V, 50% and 85%, was missed. For the 12 with this ion, the mean error was +0.38, with a standard deviation of 0.18. Too few have this case's charges or this ligand to give an error for those.", "standard potential against the hydrogen electrode, in V": {"ωB97M-V": -0.43, "PBE0-D3(BJ)": -0.64, "r²SCAN-D4": -0.87, "LC-ωPBE-D3(BJ)": -0.44}, "agreement": "The 4 methods agree in sign, and span 0.44, or 102% of ωB97M-V's value. They share the structures and the model of the water, whose errors aren't in that spread.", "in_another_continuum": {"ωB97M-V in C-PCM": -0.68}}], "free_energy's_parts_kJ_per_mol, with H₂ as the reductant": {"ωB97M-V energy in a vacuum": 1995.1, "ωB97M-V SMD solvation": -785.6, "the protons' cited hydration": -1112.5, "B3LYP-D4 nuclear motion, with spin and symmetry": -55.8, "total with no outer waters": 41.2, "ωB97M-V change to the model with outer waters": -0.1, "total with 12 outer waters": 41.1}, "species": [{"species": "[Cu(C₂O₄)₂(H₂O)]²⁻", "spin": "doublet", "spins_tried": ["doublet"], "ωB97M-V_⟨S²⟩": 0.752, "coordination_number": 5, "shape": "square pyramidal", "opposite_each_other": ["carboxyl O of C₂O₄ and carboxyl O of C₂O₄", "carboxyl O of C₂O₄ and carboxyl O of C₂O₄"], "bonds_to_the_centre": [{"donor": "carboxyl O of C₂O₄", "B3LYP-D4_lengths_Å": [1.974, 1.975, 1.976, 1.977], "ωB97M-V_bond_orders": [0.21, 0.21, 0.21, 0.21]}, {"donor": "H₂O", "B3LYP-D4_lengths_Å": [2.367], "ωB97M-V_bond_orders": [0.05]}], "ωB97M-V_charges_e": {"Cu": 1.4, "C₂O₄, on average": -1.71, "H₂O": 0.03}, "ωB97M-V_spin_on_the_centre": 0.73, "most_positive_proton": {"on": "O", "ωB97M-V_charge_e": 0.421, "B3LYP-D4_bond_length_Å": 0.97}, "ωB97M-V_levels_eV": {"highest filled": -9.414, "lowest empty": -0.008}, "ωB97M-V_dipole_D": 5.97, "ωB97M-V_SMD_solvation_energy_kJ_per_mol": -759.5, "B3LYP-D4_zero_point_energy_kJ_per_mol": 198.9, "symmetry_number": 2, "searched": {"relaxations by the learned potential": 1848, "constitutions ranked by DFT": 149, "forms that DFT began to relax": 29}, "other_forms": [{"form": "[Cu(C₂O₄)₂]²⁻", "spin": "doublet", "shape": "square planar", "donors": {"carboxyl O of C₂O₄": 4}, "free_energy_above_it_with_no_outer_waters_kJ_per_mol": {"ωB97M-V": 0.6, "PBE0-D3(BJ)": -3.1, "r²SCAN-D4": 0.2, "LC-ωPBE-D3(BJ)": -4.1}}, {"form": "[Cu(C₂O₄)₂(H₂O)₂]²⁻", "spin": "doublet", "shape": "octahedral", "donors": {"carboxyl O of C₂O₄": 4, "H₂O": 2}, "free_energy_above_it_with_no_outer_waters_kJ_per_mol": {"ωB97M-V": 25.9, "PBE0-D3(BJ)": 31.1, "r²SCAN-D4": 30.1, "LC-ωPBE-D3(BJ)": 33.6}}], "B3LYP-D4_harmonic_wavenumbers_cm⁻¹": "38 39 52 56 76 88 115 127 131 172 195 210 230 318 332 349 351 351 378 489 491 532 533 581 593 770 783 857 858 898 900 1314 1320 1419 1436 1575 1669 1670 1672 1689 3763 3839", "B3LYP-D4_atoms_Å": "Cu 0.000 0.000 0.000; O 1.004 0.080 1.698; C 1.892 -0.839 1.810; O 2.625 -1.009 2.787; C 2.009 -1.790 0.570; O 1.202 -1.519 -0.390; O 2.832 -2.708 0.576; O -0.970 1.701 0.273; C -1.674 2.054 -0.740; O -2.389 3.057 -0.798; C -1.574 1.092 -1.973; O -0.796 0.086 -1.805; O -2.218 1.337 -2.996; O -1.724 -1.356 0.889; H -2.264 -0.821 1.491; H -2.329 -1.587 0.166", "its_clusters_with_outer_waters": [{"hydrogen_bonds_given_to_the_outer_waters": 2, "hydrogen_bonds_taken_from_them": 9, "ωB97M-V_charge_on_them_e": -0.37, "B3LYP-D4_bonds_to_the_centre_Å": {"carboxyl O of C₂O₄": [1.979, 1.987, 1.99, 1.992], "H₂O": [2.25]}, "ωB97M-V_chemical_potential_less_that_with_no_outer_waters_kJ_per_mol": -11.8}], "the_first_cluster's_B3LYP-D4_atoms_Å": "Cu 0.000 0.000 0.000; O 1.003 0.032 1.705; C 1.580 -1.076 1.991; O 2.207 -1.303 3.028; C 1.435 -2.183 0.898; O 0.783 -1.820 -0.144; O 1.933 -3.297 1.088; O -0.356 1.957 -0.047; C -1.061 2.318 -1.052; O -1.553 3.438 -1.221; C -1.309 1.198 -2.108; O -0.750 0.079 -1.844; O -2.019 1.438 -3.093; O -1.930 -0.608 0.984; H -2.340 0.166 1.441; H -2.619 -0.984 0.382; O -3.344 -0.694 -4.361; H -2.832 0.072 -4.019; H -2.869 -1.458 -3.974; O -4.547 2.421 -2.093; H -3.660 2.266 -2.476; H -4.366 2.715 -1.187; O -1.814 -2.342 -2.674; H -1.396 -1.485 -2.435; H -1.075 -2.989 -2.595; O 3.707 -3.490 3.859; H 3.618 -4.213 3.221; H 3.148 -2.771 3.487; O -0.027 3.899 1.958; H -0.947 4.225 1.936; H -0.019 3.254 1.216; O -2.794 4.062 1.203; H -3.560 4.651 1.129; H -2.431 3.974 0.294; O -5.283 -0.276 -2.367; H -4.697 -0.470 -3.136; H -5.110 0.675 -2.186; O 0.576 -3.647 -2.252; H 0.749 -4.476 -1.754; H 0.713 -2.958 -1.564; O -2.815 1.537 2.469; H -1.958 1.578 2.954; H -2.872 2.399 2.002; O 1.259 -5.580 -0.335; H 1.542 -4.787 0.179; H 2.077 -6.069 -0.511; O -0.261 1.674 3.623; H 0.220 1.042 3.048; H -0.114 2.538 3.173; O -3.707 -1.851 -0.692; H -3.062 -2.167 -1.365; H -4.310 -1.262 -1.205"}, {"species": "[Cu(C₂O₄)₂]³⁻", "spin": "singlet", "coordination_number": 3, "shape": "distorted T-shaped", "bonds_to_the_centre": [{"donor": "carboxyl O of C₂O₄", "B3LYP-D4_lengths_Å": [1.914, 1.952, 2.291], "ωB97M-V_bond_orders": [0.23, 0.18, 0.06]}], "ωB97M-V_charges_e": {"Cu": 0.69, "C₂O₄, on average": -1.85}, "ωB97M-V_levels_eV": {"highest filled": -8.004, "lowest empty": 0.982}, "ωB97M-V_dipole_D": 6.23, "ωB97M-V_SMD_solvation_energy_kJ_per_mol": -1514.3, "B3LYP-D4_zero_point_energy_kJ_per_mol": 131.4, "symmetry_number": 1, "searched": {"relaxations by the learned potential": 924, "constitutions ranked by DFT": 36, "forms that DFT began to relax": 12}, "other_forms": [{"form": "[Cu(C₂O₄)₂]³⁻", "spin": "singlet", "shape": "tetrahedral", "donors": {"carboxyl O of C₂O₄": 4}, "free_energy_above_it_with_no_outer_waters_kJ_per_mol": {"ωB97M-V": -2.6, "PBE0-D3(BJ)": 2.2, "r²SCAN-D4": 1.5, "LC-ωPBE-D3(BJ)": -1.0}}], "B3LYP-D4_harmonic_wavenumbers_cm⁻¹": "17i 14 30 33 61 82 101 124 151 157 260 282 347 367 487 495 515 572 749 767 819 836 862 892 911 1329 1336 1446 1495 1577 1598 1625 1635", "B3LYP-D4_atoms_Å": "Cu 0.000 0.000 0.000; O -0.023 2.181 -4.385; C 0.821 2.280 -3.457; O 1.648 3.212 -3.282; C 0.854 1.128 -2.434; O 0.146 1.316 -1.382; O 1.541 0.119 -2.679; O -1.773 -1.447 -0.116; C -1.762 -2.194 0.902; O -2.581 -3.100 1.168; C -0.592 -1.950 1.932; O 0.237 -1.020 1.647; O -0.532 -2.657 2.952", "forms_compared_with_outer_waters": {"about": "Each is from its own search, and as DFT left it. Their free energies are by ωB97M-V and the learned potential's vibrations, and are unsure by about 10 kJ/mol. ", "forms": [{"form": "[Cu(C₂O₄)₂]³⁻", "spin": "singlet", "shape": "T-shaped", "donors": {"carboxyl O of C₂O₄": 3}, "free_energy_kJ_per_mol": 0}, {"form": "[Cu(C₂O₄)₂]³⁻", "spin": "singlet", "shape": "seesaw", "donors": {"carboxyl O of C₂O₄": 4}, "free_energy_kJ_per_mol": 22}]}, "its_clusters_with_outer_waters": [{"hydrogen_bonds_given_to_the_outer_waters": 0, "hydrogen_bonds_taken_from_them": 10, "ωB97M-V_charge_on_them_e": -0.66, "B3LYP-D4_bonds_to_the_centre_Å": {"carboxyl O of C₂O₄": [1.911, 1.966, 2.255]}, "ωB97M-V_chemical_potential_less_that_with_no_outer_waters_kJ_per_mol": -28.0}], "the_first_cluster's_B3LYP-D4_atoms_Å": "Cu 0.000 0.000 0.000; O 1.029 1.828 -4.480; C 1.668 1.805 -3.400; O 2.611 2.582 -3.068; C 1.283 0.735 -2.369; O 0.558 1.160 -1.413; O 1.704 -0.426 -2.533; O -1.189 -1.866 -0.435; C -1.201 -2.609 0.585; O -1.662 -3.767 0.649; C -0.566 -1.988 1.883; O -0.205 -0.766 1.798; O -0.450 -2.696 2.897; O 1.733 3.694 -6.431; H 2.553 4.039 -6.021; H 1.434 3.030 -5.768; O -1.271 -2.247 -3.164; H -1.254 -2.113 -2.188; H -1.188 -1.354 -3.569; O -3.724 -3.250 -3.852; H -2.834 -2.901 -3.591; H -3.716 -4.175 -3.565; O 2.510 -1.979 -0.336; H 2.935 -1.268 0.198; H 2.154 -1.498 -1.113; O 3.539 2.422 -0.446; H 3.243 2.454 -1.387; H 4.400 2.865 -0.440; O -1.960 -5.575 2.678; H -1.803 -4.862 2.012; H -1.552 -5.237 3.489; O 1.901 0.217 3.266; H 1.984 -0.530 3.898; H 1.100 -0.048 2.757; O 3.669 0.090 1.120; H 3.570 0.906 0.581; H 3.070 0.196 1.896; O 3.982 4.250 -4.780; H 3.963 5.119 -4.352; H 3.498 3.655 -4.157; O -1.202 0.197 -4.538; H -1.393 -0.011 -5.465; H -0.394 0.765 -4.565; O 1.530 -2.156 4.748; H 0.778 -2.331 4.130; H 1.114 -1.995 5.608; O 1.760 5.123 -2.098; H 2.039 4.248 -2.436; H 1.829 5.037 -1.136"}], "run_times": ["a search by a learned potential (OrbMol-v2, with a cheap continuum), with single points by B3LYP-D4 in C-PCM water in PySCF, 2 runs (16 to 25 atoms): 249 to 447 s each on 16 vCPUs (AMD EPYC).", "relaxation of the likeliest forms by B3LYP-D4 in C-PCM water, in PySCF, 5 runs (19 to 22 atoms): 428 to 1,952 s each on 16 vCPUs (AMD EPYC, Intel Xeon).", "a search by a learned potential (OrbMol-v2, with a cheap continuum), with single points and forces by B3LYP-D4 in C-PCM water in PySCF, 4 runs (19 to 25 atoms): 280 to 1,012 s each on 16 vCPUs (AMD EPYC, Intel Xeon).", "a search by a learned potential (OrbMol-v2, with a cheap continuum and a closed-shell stand-in for the centre), with single points by B3LYP-D4 in C-PCM water in PySCF (25 atoms): 605 s on 16 vCPUs (AMD EPYC).", "a search by a learned potential (OrbMol-v2, with a cheap continuum and a closed-shell stand-in for the centre), with single points and forces by B3LYP-D4 in C-PCM water in PySCF, 2 runs (22 to 25 atoms): 1,175 to 1,243 s each on 16 vCPUs (AMD EPYC, Intel Xeon).", "a search by a learned potential (OrbMol-v2, with a cheap continuum), with single points by B3LYP-D4 in C-PCM water in PySCF (3 atoms): 18 s on 8 vCPUs (AMD EPYC).", "relaxation of the likeliest forms by B3LYP-D4 in C-PCM water, in PySCF (3 atoms): 17 s on 4 vCPUs (AMD EPYC).", "vibrations by B3LYP-D4 in C-PCM water, in PySCF, 2 runs (2 to 3 atoms): 5 to 7 s each on 4 vCPUs (AMD EPYC).", "def2-TZVPD single points in PySCF, in four functionals in SMD water, and in ωB97M-V also in C-PCM and a vacuum, 10 runs (2 to 16 atoms): 5 to 1,089 s each on 4 vCPUs (AMD EPYC).", "def2-TZVPD single points in PySCF, in four functionals in SMD water, and in ωB97M-V also in C-PCM and a vacuum, 4 runs (19 atoms): 829 to 995 s each on 8 vCPUs (AMD EPYC, Intel Xeon).", "vibrations by B3LYP-D4 in C-PCM water, in PySCF, 5 runs (13 to 19 atoms): 187 to 1,019 s each on 16 vCPUs (AMD EPYC, Intel Xeon).", "a search for forms with more bound waters by a learned potential (OrbMol-v2, with a cheap continuum), with single points by B3LYP-D4 in C-PCM water in PySCF (19 atoms): 133 s on 8 vCPUs (AMD EPYC).", "a search of outer waters by a learned potential (OrbMol-v2, with a cheap continuum), 3 runs (49 to 52 atoms): 571 to 764 s each on 32 vCPUs (AMD EPYC, Intel Xeon).", "relaxation with outer waters by B3LYP-D4 in C-PCM water, in PySCF, 2 runs (52 atoms): 1,648 to 2,306 s each on 32 vCPUs (AMD EPYC).", "a search of outer waters by a learned potential (OrbMol-v2, with a cheap continuum), with a closed-shell stand-in for the centre (52 atoms): 1,461 s on 32 vCPUs (AMD EPYC).", "vibrations with outer waters by B3LYP-D4 in C-PCM water, in PySCF, 6 runs (49 to 52 atoms): 1,668 to 2,527 s each on 32 vCPUs (AMD EPYC).", "def2-TZVPD single points in PySCF, in three functionals in SMD water, 3 runs (49 to 52 atoms): 982 to 1,211 s each on 32 vCPUs (AMD EPYC).", "relaxation of the likeliest forms by B3LYP-D4 in C-PCM water, in PySCF, 2 runs (16 to 19 atoms): 431 to 646 s each on 8 vCPUs (AMD EPYC).", "relaxation with outer waters by B3LYP-D4 in C-PCM water, in PySCF, 2 runs (49 atoms): 1,003 to 1,810 s each on 16 vCPUs (AMD EPYC).", "relaxation by B3LYP-D4 in C-PCM water, in PySCF (2 atoms): 17 s on 4 vCPUs (AMD EPYC)."]}